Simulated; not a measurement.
{"formula": "K2PdCl6", "space_group": "Fm-3m", "property": "electric field gradients and quadrupole couplings", "method": {"name": "r²SCAN", "program": "dft", "known_error": "In our tests on 74 crystals, 83 quadrupole couplings of various elements lay typically 10% from the measured ones, and within 25% four times in five, though small ones can be far off."}, "notes": ["The gradients are for atoms at rest. Vzz is the tensor's principal value of largest size. A coupling is the size of eQVzz/h, for the isotope's tabulated quadrupole moment Q (Stone, IAEA, INDC(NDS)-0833, 2021).", "The remaining notes are on the crystal's structure and ground state.", "In our tests on compounds of Rh, Ir, Pd, Pt or Au with oxygen or a halogen, the gap in r²SCAN was typically 30 to 50% narrower than HSE06's, which may itself be too wide."], "values": {"sites": {"K": {"Vzz_1e21_V_per_m2": 0.0}, "Pd": {"Vzz_1e21_V_per_m2": 0.0}, "Cl": {"Vzz_1e21_V_per_m2": 26.6, "asymmetry": 0.0, "Vzz_axis": "along ⟨100⟩ (towards a neighbouring Pd)", "isotope": "35Cl", "quadrupole_coupling_size_MHz": 52.6, "highest_NQR_line_MHz": 26.3}}}, "structure": {"cell": {"a": 9.758}, "sites": [["K", "8c", 0.25, 0.25, 0.25], ["Pd", "4a", 0, 0, 0], ["Cl", "24e", 0.2385, 0, 0]], "relaxed_in": "r²SCAN", "starting_structure": "a measured one from the Crystallography Open Database"}, "ground_state": {"method": "r²SCAN", "program": "dft", "energy_above_hull_meV_per_atom": 0, "magnetic_order": "none"}, "notes_on_the_results": {"notes": ["Among the atoms of Cl, Vzz lies along 3 different directions.", "By Löwdin's projections, Cl's p orbital along the axis of Vzz holds 1.52 electrons, and the two across it 1.96 each on average. These counts move charge from anions to cations, so they compare only between sites with like neighbours, and to about 0.03 electron. In our tests such counts followed large changes of a gradient, but not always those of about 10%."]}, "run_times": {"this_property": ["r²SCAN single point with electric field gradients (9 atoms, 6×6×6 k-mesh): 6 s on 4 vCPUs (AMD EPYC).", "r²SCAN single point (9 atoms, 6×6×6 k-mesh): 6 s on 4 vCPUs (AMD EPYC).", "Together these used 48 vCPU-seconds."]}}